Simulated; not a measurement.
{"formula": "CaIn2HfO6", "space_group": "R3", "property": "band gap", "method": {"name": "HSE06, without phonons or spin–orbit coupling, but for the values that name the coupling", "program": "dft"}, "notes": ["HSE06's band edges were sought on its k-mesh, at points where the ground state's bands lie at or near their edges, and where its own levels pointed to a narrower gap. So a place that symmetry doesn't fix is usually taken from those bands, and is only rough.", "The change that spin–orbit coupling makes to the gap is from HSE06 made self-consistent with it.", "Coordinates of k are in the reciprocal axes of the conventional cell."], "structure": {"cell": {"a": 5.548, "c": 14.742}, "sites": [["Ca", "3a", 0, 0, 0], ["In", "3a", 0, 0, 0.2171], ["In", "3a", 0, 0, 0.7197], ["Hf", "3a", 0, 0, 0.5096], ["O", "9b", 0.0146, 0.3564, 0.7832], ["O", "9b", 0.0657, 0.6916, 0.2761]], "relaxed_in": "r²SCAN", "starting_structure": "a calculated one from the Alexandria database"}, "values": {"band_gap_eV": 4.17, "gap_type": "indirect, but nearly direct", "valence_top_at": "near k = (0.09, −0.04, 0.55)", "conduction_bottom_at": "Γ", "least_direct_gap_eV": 4.2, "least_direct_gap_at": "Γ", "band_gap_with_spin_orbit_eV": 4.17, "least_direct_gap_with_spin_orbit_eV": 4.19}, "ground_state": {"method": "r²SCAN", "program": "dft", "energy_above_hull_meV_per_atom": 67, "band_gap_eV": 3.24, "band_gap_with_spin_orbit_eV": 3.24, "magnetic_order": "none"}, "notes_on_the_results": {"notes": ["At their nearest, the two edges' k-points lie 0.26 Å⁻¹ apart."], "on_the_method": {"known_error": "In our tests on crystals other than halides to which it gave 4 to 6 eV, HSE06 missed 14 measured band gaps by 0.4 eV on average, nearly always too narrow, and 28 edges of absorption by as much, either way."}}, "run_times": {"this_property": ["HSE06 single point with band energies, 2 runs (10 atoms): 17 s (3×3×3 k-mesh, bands at 2 k-points) and 22 s (50 k-points, bands at 4 k-points) on 16 vCPUs (AMD EPYC).", "HSE06+SOC single point with band energies (10 atoms, 3×3×3 k-mesh, bands at 2 k-points): 81 s on 16 vCPUs (AMD EPYC).", "Together these used 32 vCPU-minutes."]}}